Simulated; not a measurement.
{"formula": "C6H4CuN5", "space_group": "P-1", "property": "Seebeck coefficient against doping and temperature", "of": {"carriers": "holes"}, "method": {"name": "Boltzmann equation at a constant relaxation time, on r²SCAN's bands with spin–orbit coupling and without rVV10", "program": "The DFT code and BoltzTraP2 26.3.1", "known_error": "In our only tests with gaps over 1 eV in r²SCAN, on three oxides and TiCoSb, whose gaps reach 2.2 eV, it fell short of all 14 measured coefficients, typically by a third."}, "notes": ["BoltzTraP2 interpolated the bands from 71 k-points that symmetry leaves distinct, and misses further points near the edges by about 1 meV.", "Each mass is that of one parabolic band with as many holes and the same conductivity or Seebeck coefficient.", "While one sign of carrier conducts, the coefficient depends on how the relaxation time changes with energy, and not on its length. The second set of values has scattering in proportion to the density of states, which in doped crystals missed measurements by more, nearly always falling short, and sometimes had the wrong sign.", "Doping only moves the Fermi level in the static crystal's bands, which is crude at 10²¹ per cm³. Phonon drag and polarons are left out, and whether the crystal can be so doped or so heated isn't calculated.", "The remaining notes are on the crystal's structure and ground state.", "The gap in r²SCAN+rVV10 is typically 20 to 30% too narrow, by our tests."], "caution": "Some of these results are doubtful; see the notes after them.", "structure": {"cell": {"a": 5.751, "b": 7.613, "c": 7.973, "alpha": 69.9, "beta": 76.37, "gamma": 84.86}, "sites": [["Cu", "2i", 0.2261, 0.3663, 0.1181], ["C", "2i", 0.0476, 0.0711, 0.6925], ["C", "2i", 0.1393, 0.6389, 0.5525], ["C", "2i", 0.1613, 0.9103, 0.806], ["C", "2i", 0.1756, 0.1623, 0.515], ["C", "2i", 0.1838, 0.8676, 0.2534], ["C", "2i", 0.2767, 0.7186, 0.3782], ["N", "2i", 0.0575, 0.7464, 0.9158], ["N", "2i", 0.0844, 0.302, 0.3933], ["N", "2i", 0.2382, 0.6358, 0.9742], ["N", "2i", 0.3962, 0.9031, 0.796], ["N", "2i", 0.4408, 0.7314, 0.9016], ["H", "2i", 0.2063, 0.5242, 0.6554], ["H", "2i", 0.2895, 0.9358, 0.1178], ["H", "2i", 0.3541, 0.1151, 0.4669], ["H", "2i", 0.4556, 0.6665, 0.3396]], "relaxed_in": "r²SCAN+rVV10", "starting_structure": "a measured one from the Crystallography Open Database"}, "values": {"net_doping_per_cm3": [1e+18, 1e+19, 1e+20, 1e+21], "seebeck_coefficient_microvolt_per_K": {"300 K": [733, 534, 336, 136], "600 K": [779, 580, 382, 181], "900 K": [801, 604, 405, 204]}, "seebeck_coefficient_with_scattering_by_density_of_states_microvolt_per_K": {"300 K": [713, 514, 316, 119], "600 K": [766, 568, 369, 169], "900 K": [792, 595, 396, 196]}, "seebeck_coefficient_by_axis_microvolt_per_K": {"best conducting": {"300 K": [729, 530, 332, 144], "600 K": [789, 591, 392, 194], "900 K": [810, 612, 414, 212]}, "second": {"300 K": [741, 542, 342, 119], "600 K": [753, 554, 355, 146], "900 K": [774, 576, 377, 174]}, "third": {"300 K": [723, 525, 328, 153], "600 K": [811, 613, 415, 221], "900 K": [819, 633, 435, 235]}}, "conductivity_over_relaxation_time_1e18_per_ohm_m_s": {"300 K": [0.0028, 0.028, 0.28, 2.4], "600 K": [0.0017, 0.017, 0.17, 1.5], "900 K": [0.0012, 0.012, 0.12, 1.1]}, "conductivity_over_relaxation_time_by_axis_1e18_per_ohm_m_s": {"best conducting": {"300 K": [0.0056, 0.056, 0.55, 4.7], "600 K": [0.0035, 0.035, 0.35, 3.2], "900 K": [0.0025, 0.025, 0.25, 2.3]}, "second": {"300 K": [0.0028, 0.028, 0.27, 2.3], "600 K": [0.0015, 0.015, 0.15, 1.2], "900 K": [0.00092, 0.0092, 0.091, 0.78]}, "third": {"300 K": [0.00018, 0.0018, 0.017, 0.13], "600 K": [0.00012, 0.0012, 0.012, 0.11], "900 K": [9.7e-05, 0.00097, 0.0096, 0.092]}}, "undoped_seebeck_coefficient_microvolt_per_K": {"900 K": -175}, "undoped_seebeck_coefficient_with_scattering_by_density_of_states_microvolt_per_K": {"900 K": -317}, "undoped_seebeck_coefficient_by_axis_microvolt_per_K": {"best conducting": {"900 K": 23}, "second": {"900 K": -401}, "third": {"900 K": -271}}, "undoped_conductivity_over_relaxation_time_1e18_per_ohm_m_s": {"900 K": 4.5e-05}, "undoped_conductivity_over_relaxation_time_by_axis_1e18_per_ohm_m_s": {"best conducting": {"900 K": 6.4e-05}, "second": {"900 K": 4.6e-05}, "third": {"900 K": 2.4e-05}}, "undoped_carriers_of_each_sign_per_cm3": {"900 K": 1.6e+16}, "fermi_level_below_the_valence_band_top_eV": {"300 K": [-0.18, -0.12, -0.06, 0.02], "600 K": [-0.4, -0.28, -0.16, -0.03], "900 K": [-0.63, -0.45, -0.27, -0.09]}, "conductivity_mass_in_electron_masses": {"300 K": [9.9, 9.9, 10, 12], "600 K": [16, 16, 17, 19], "900 K": [24, 24, 24, 26]}, "seebeck_mass_in_electron_masses": {"300 K": [6.4, 6.4, 6.3, 5.3], "600 K": [4.6, 4.6, 4.5, 4.1], "900 K": [3.6, 3.6, 3.6, 3.3]}, "highest_power_factor_over_relaxation_time_1e10_W_per_m_K2_s": {"300 K": 5.0, "600 K": 5.0, "900 K": 4.4}, "doping_at_that_power_factor_per_cm3": {"300 K": 5e+20, "600 K": 8e+20, "900 K": 1e+21}, "seebeck_coefficient_at_that_power_factor_microvolt_per_K": {"300 K": 192, "600 K": 198, "900 K": 204}, "gap_of_these_bands_eV": 1.88}, "ground_state": {"method": "r²SCAN+rVV10", "program": "dft", "energy_above_hull_meV_per_atom": 272, "magnetic_order": "none"}, "notes_on_the_results": {"notes": ["The holes are so heavy that they may hop rather than move in bands, which the calculation assumes.", "The bands have a gap of 1.88 eV, against a gap of 1.90 eV without spin–orbit coupling.", "Within 0.3 eV of their top, the valence bands have maxima at the zone-boundary point k = (0.5, 0, 0) (one valley), at the zone-boundary point k = (0.5, 0, 0) (one valley, 0.10 eV lower) and at the zone-boundary point k = (0, 0, 0.5) (one valley, 0.15 eV lower). Here k is in the reciprocal axes of the conventional cell. Valleys with a barrier of under 15 meV between them count as one.", "The undoped values hang on the gap, and the coefficient above all on the assumption that electrons and holes have the same relaxation time. At 900 K they hold only for a perfect crystal, since a real one's defects can outnumber so few carriers. At 900 K the coefficient can be tens of μV/K off, since the sums count no state over 18 kT from the Fermi level. At 300 and 600 K the gap is too wide for the sums to give them.", "The values without an axis are for grains of all orientations side by side. In so low a symmetry the axes are the conductivity's principal ones, which are found anew at each doping and temperature. It can conduct under 5% as well along the third as it does at best, so the coefficient there is of little use.", "The highest power factor is sought among the dopings of 10¹⁷ to 10²¹ per cm³ that give the coefficient the carriers' own sign, and leave the Fermi level within 0.5 eV of the gap. At 900 K it is still rising at one of those limits.", "The remaining notes are on the crystal's structure and ground state.", "Its volume ends 6% smaller than in the measured structure from which it began. The calculation leaves out thermal and zero-point expansion."]}, "run_times": {"this_property": ["r²SCAN single point, 2 runs (32 atoms): 7 s (36 k-points) and 13 s (140 k-points) on 16 vCPUs (AMD EPYC).", "r²SCAN single point with band energies, 3 runs (32 atoms, 36 k-points): from 9 s (bands at 30 k-points) to 22 s (bands at 146 k-points) on 16 vCPUs (AMD EPYC), summing to 42 s.", "r²SCAN+SOC single point with band energies, 2 runs (32 atoms, 36 k-points): 44 s (bands at 71 k-points) and 48 s (bands at 40 k-points) on 16 vCPUs (Intel Xeon).", "BoltzTraP2, band interpolation and Boltzmann transport (32 atoms, 15 bands, 71 irreducible k-points): 5 s on 4 vCPUs (Intel Xeon).", "BoltzTraP2, band interpolation and search for valleys (32 atoms, 15 bands, 71 irreducible k-points): 2 s on 4 vCPUs (Intel Xeon).", "Together these used 42 vCPU-minutes."]}}